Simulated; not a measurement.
{"formula": "CuZn2InS4", "space_group": "I-42m", "property": "point defect", "of": {"defect": "F on S's site"}, "method": {"name": "HSE06 supercell at one k-point, with the atoms held where r²SCAN left them after a search in PBEsol, and corrected for its size", "program": "VASP 6.6.1, with our DFT code for the band gap and the permittivities, our DFT code for the step to the valence-band top, and pydefect 0.10.1 for the correction", "known_error": "Twenty donors' levels were 0.13 eV from measured ones on average, but the eight deeper than 0.1 eV were 0.3 off and the worst 1.2. Any check of this hybrid's levels against measurement, here or in the notes, used r²SCAN's step from the supercell's highest filled level to the valence-band top. None was repeated with the hybrid's own step, which is used here. That step is calculated in our DFT code, and is taken to be the same in VASP."}, "notes": ["Charges from +1 to −1 were calculated, in a supercell of 48 atoms whose images lie 10.2 Å apart. There, at one mean-value k-point, away from Γ, VASP relaxed 13 defect structures with PBEsol, and then, with r²SCAN, the best at each charge that the defect held. A relaxation stops, often at its first step in the second functional, once it is predicted to gain under 4 meV more in the first or 8 meV in the second, and that gain is counted. One that runs out of steps may have up to 50 meV left. The size correction (after Kumagai and Oba) uses a static permittivity of 9.5 to 9.8 by axis.", "Only the nearest neighbours are listed, so longer bonds may be left out.", "The remaining notes are on the crystal's structure and ground state.", "r²SCAN puts Cu's and Ag's filled d levels too high, so such a compound's gap is typically 0.6 to 1.1 eV too narrow, and can close."], "caution": "Some of these results are doubtful; see the notes after them.", "values": {"host_band_gap_eV": 2.04, "stable_charges": [1, -1], "transition_levels": [{"charges": "+1/-1", "above_valence_band_eV": 1.52, "below_conduction_band_eV": 0.53}]}, "structure": {"cell": {"a": 5.454, "c": 10.958}, "sites": [["Cu", "2a", 0, 0, 0], ["Zn", "4d", 0, 0.5, 0.25], ["In", "2b", 0, 0, 0.5], ["S", "8i", 0.2362, 0.2362, 0.1286]], "relaxed_in": "r²SCAN", "starting_structure": "a calculated one from the Materials Project"}, "ground_state": {"method": "r²SCAN", "program": "our DFT code", "energy_above_hull_meV_per_atom": 5, "magnetic_order": "none"}, "notes_on_the_results": {"notes": ["VASP then ran HSE06 on four of the defect's structures and on the perfect cell, with the atoms held. Those are the states that were stable in r²SCAN or might become so, and the hybrid hasn't tested any other charge. The valence-band top is the perfect cell's highest level, moved by HSE06's own step from its k-point to the true top, and the gap of 2.0 eV is HSE06's by our DFT code. The step from the perfect cell's highest filled level to the valence-band top is 0.26 eV, by two HSE06 runs in our DFT code on r²SCAN's structures: the perfect supercell at its one k-point, and the crystal's own cell on a k-mesh. Having only one k-point shifts that level, usually downwards through the exact exchange, and counting the step from it cancels that error.", "As the Fermi level rises through the gap, the defect's charge goes from +1 to −1. (+1/−1) lies 1.52 eV above the valence-band top and 0.53 eV below the conduction-band bottom. It takes more than one electron at once (negative U), and there the charge 0 lies 0.12 eV higher.", "Counting from the valence-band top, the study from r²SCAN's energies, in the same gap, has (+1/−1) at 1.46 eV.", "At a charge of +1, it has 1 Zn at 2.06 Å and 1 In at 2.13 Å, where S had 1 Cu at 2.30 Å, 2 Zn at 2.34 Å and 1 In at 2.48 Å (of which 1 Cu is now 3.27 Å away and 1 Zn is now 3.22 Å away), and lies 0.6 Å off the site. At a charge of −1, it has 2 Zn at 2.00 Å, where S had 1 Cu at 2.30 Å, 2 Zn at 2.34 Å and 1 In at 2.48 Å (of which 1 Cu is now 3.21 Å away and 1 In is now 2.70 Å away), and lies 1.2 Å off the site, and one In atom has moved 0.9 Å towards the defect's site.", "Not every starting structure settled in the search for a distortion that traps an electron at a charge of +1, so a lower state at a charge of 0 may have been missed."]}, "run_times": {"this_property": ["Our DFT code, r²SCAN single point (8 atoms, 75 k-points): 5 s on 4 vCPUs (Intel Xeon 6975P-C).", "Our DFT code, HSE06 single point (8 atoms, 5×5×5 k-mesh): 33 s on 16 vCPUs (AMD EPYC).", "Our DFT code, r²SCAN single point with band energies (8 atoms, 147 k-points, bands at 4 k-points): 5 s on 4 vCPUs (Intel Xeon 6975P-C).", "Our DFT code, r²SCAN DFPT Γ-point phonons, permittivity and Born charges with their ground state (8 atoms, 147 k-points, further k-points of its own for the field's response): 79 s on 4 vCPUs (Intel Xeon 6975P-C).", "pydefect, finite-size charge corrections, 19 runs: 2 to 3 s each on 4 vCPUs, summing to 40 s.", "Our DFT code, HSE06 single point of the perfect supercell for the step to the valence-band top (48 atoms, 1 k-point): 29 s on 16 vCPUs (Intel Xeon).", "Our DFT code, HSE06 single point with band edges for the step to the valence-band top (8 atoms, 125 k-points): 21 s on 16 vCPUs (Intel Xeon).", "Its runs, timed or not, include those on the perfect crystal, and the semilocal search for the defect's structures."]}}